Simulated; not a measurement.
{"formula": "Zr2AuGa", "space_group": "P4/mmm", "property": "optical response and colour of a metal", "method": {"name": "r²SCAN", "program": "dft", "known_error": "In our tests on 21 metals, its reflectance near 633 nm missed the measured one by 4 percentage points in the median, but by 19 to 28 in copper, TiN and AuAl₂, and in an earlier test by 38 in VN."}, "notes": ["The spectrum is that of independent particles, without local fields or spin–orbit coupling. The free electrons' damping isn't calculated, but taken as 0.1 eV. The transitions between bands are smeared by 0.1 eV, and their lifetimes, which would smooth peaks and dips, are left out.", "A reflectance is a flat surface's at normal incidence, and the colour is that of its mirror reflection in daylight. They and ε are means over polarisations. The film is free-standing and has that mean ε, and the sunlight is AM1.5G. The sphere is far smaller than the wavelength, and a value for a range is a mean over photon energy.", "r²SCAN puts the filled d bands of Au too high, so any transitions from them begin too low, in a true metal by some tenths of an eV. These are the figures of the magnetic order that is given, and can change much with that order. The plasma energy and colour can be far off if the moments are false.", "The lowest plasmon is taken as the first energy at which ε₁ rises through zero with an ε₂ under 2, or under 5 if that zero is sharp. The strongest peak of energy loss can lie far higher. Over 8 eV ε₁ often grazes zero, so the plasmon can be many eV wide, and another zero could have counted. Its energy hasn't been tested against measurement."], "caution": "The crystal's structure or ground state is in some doubt; see the notes after the results.", "values": {"unscreened_plasma_energy_of_free_electrons_eV": 5.03, "least_unscreened_plasma_energy_over_polarisations_eV": 3.74, "polarisation_of_plasmon_and_onset": "across c", "lowest_plasmon_eV": 14.8, "interband_onset_eV": null, "reflectance_percent": {"450 nm": 44, "550 nm": 45, "633 nm": 54, "650 nm": 55}, "permittivity_at_633_nm": {"ε1": -3.9, "ε2": 13}, "interband_ε2": {"0.5 eV": 81, "0.75 eV": 49, "1 eV": 26, "1.25 eV": 20, "1.5 eV": 16, "2 eV": 13, "3 eV": 12, "5 eV": 11}, "plasmonic_quality_−ε1/ε2_at_633_nm": 0.29, "colour_CIELAB": {"L*": 74, "a*": 7, "b*": 3, "C*": 8}, "sunlight_absorbed_by_an_opaque_piece_percent": 40, "daylight_through_a_10_nm_film_percent": 36, "width_of_hyperbolic_range_eV": 0.0, "absorption_of_a_small_sphere_in_water_um2_per_um3": {"400 to 700 nm": 19, "700 to 1350 nm": 6.2}, "mean_interband_ε2_from_800_to_2500_nm": 34}, "structure": {"cell": {"a": 4.322, "c": 4.092}, "sites": [["Zr", "2e", 0, 0.5, 0.5], ["Au", "1a", 0, 0, 0], ["Ga", "1c", 0.5, 0.5, 0]], "relaxed_in": "r²SCAN", "starting_structure": "a calculated one from the Alexandria database"}, "ground_state": {"method": "r²SCAN", "program": "dft", "energy_above_hull_meV_per_atom": 122, "magnetic_order": "ferromagnetic", "kind_of_order_is_decided_in_this_method": false}, "notes_on_the_results": {"notes": ["The free electrons' plasma energy is 5.03 eV (5.6 across c and 3.7 along c). The plasmon is given for light polarised across c, where the crystal conducts best. That polarisation's ε₁ first rises through zero at 2.33 eV, but with an ε₂ of 11 that is too damped to count as a plasmon. The lowest zero that is sharp, or has little loss, is the plasmon at 14.80 eV.", "Up to 8 eV, the mean ε₂ of the transitions between bands has a local peak of 14 at 4.0 eV. For light polarised across c, the ε₂ of the transitions between bands is already over 1 at 0.3 eV, the lowest energy that is looked at, so no onset is given. A clear window, in which it stays under 1 just above the plasmon, is looked for only where the plasmon lies under 5 eV.", "At 633 nm, depending on the polarisation, it reflects 57% across c and 49% along c, a contrast of 8 points.", "The absorption of a small sphere of it in water has no strong, clear peak between 0.5 and 5 eV, but rises to 44 μm² per μm³ by 5 eV. The sphere's plasmon needs ε₁ near −3.5 and a small ε₂.", "From 4.62 eV to 5.75 eV, ε₁ is negative for one polarisation and positive for another, and that is the widest of several such stretches. But to count as hyperbolic it has to be larger in size than ε₂ in both, and no such range is 0.05 eV wide. Within that stretch it comes nearest at 5.18 eV, where ε is −3.4 + 11i across c and 2.8 + 9.0i along c.", "The remaining notes are on the crystal's structure and ground state.", "The magnetic order is undecided, since the lowest states are too close to rank with confidence. DFT often gives a metal weak moments that the real one lacks, so this one's may not be real.", "The moments vanish in a run with spin–orbit coupling, so the magnetic order that is given may exist only without it."]}, "run_times": {"this_property": ["r²SCAN single point with independent-particle optics (4 atoms, 2,704 k-points, 1,352-point k-mesh for the optics, 63 bands, k·p interpolation between the k-points, spin-polarised): 91 s on 4 vCPUs (Intel Xeon)."]}}